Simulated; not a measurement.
{"formula": "ZnP4", "space_group": "P2_1/c", "property": "dielectric response", "method": {"name": "r²SCAN perturbation theory, at 0 K", "program": "dft", "known_error": "In our tests against measurements, in r²SCAN, electronic permittivities of main-group and closed-shell compounds were typically 4% too high (65 crystals)."}, "notes": ["The indices and the reflectance, at normal incidence, hold well below the gap and above the vibrations, and the polarisability is by Clausius and Mossotti's relation. A single permittivity is a mean over directions, and the single index and the reflectance follow from the mean electronic permittivity. The principal indices are listed lowest first, and the birefringence is their spread.", "Tensors have x along a and y in the plane of a and b, and a Born tensor is that of the atom at its site's listed position, with a row for each direction of the field. An element's sites are numbered in the structure's order.", "The listed frequencies are harmonic, at Γ and transverse, with each degenerate set given once, and a negative one is imaginary. Stability away from Γ wasn't calculated."], "caution": "Some of these results are doubtful; see the notes after them.", "values": {"static_permittivity": null, "electronic_permittivity": 12.8, "ionic_permittivity": null, "refractive_index": 3.58, "principal_refractive_indices": [3.413, 3.618, 3.714], "birefringence": 0.301, "reflectance_below_the_gap": 0.318, "electronic_polarisability_Å3_per_formula_unit": 17.5, "static_permittivity_tensor": null, "electronic_permittivity_tensor": [[12.4, 0, -0.7], [0, 13.8, 0], [-0.7, 0, 12.4]], "born_charges_e": [{"site": "Zn", "mean": 2.78, "tensor": [[3.23, 0.29, 0.01], [0.03, 2.44, -0.34], [-0.27, -0.33, 2.65]]}, {"site": "P1", "mean": -1.33, "tensor": [[-1.13, 0.23, 0.18], [-0.24, -1.3, -0.03], [0.42, 0.12, -1.55]]}, {"site": "P2", "mean": -0.06, "tensor": [[-0.49, 0.58, -0.18], [0.61, 0.08, -0.04], [-0.28, -0.04, 0.23]]}], "infrared_active_frequencies_cm-1": [-27, 41, 79, 92, 136, 153, 170, 250, 263, 266, 291, 404, 450, 469, 472], "permittivity_that_each_adds": null, "other_optical_frequencies_cm-1": [152, 163, 200, 254, 266, 286, 397, 421, 429, 449, 479, 486], "highest_polar_longitudinal_frequency_cm-1": 473}, "structure": {"cell": {"a": 5.027, "b": 5.023, "c": 7.404, "beta": 100.59}, "sites": [["Zn", "2a", 0, 0, 0], ["P", "4e", 0.2398, 0.2088, 0.7466], ["P", "4e", 0.3947, 0.6141, 0.0965]], "relaxed_in": "r²SCAN", "starting_structure": "a calculated one from the Alexandria database"}, "ground_state": {"method": "r²SCAN", "program": "dft", "energy_above_hull_meV_per_atom": 57, "magnetic_order": "none"}, "notes_on_the_results": {"notes": ["The least direct gap is only 0.46 eV in r²SCAN, whose gaps are usually too narrow, so the electronic permittivity and the figures that grow with it may be too large. In our tests r²SCAN's ε∞ was 7% above measurement in GaAs, but 29% in Cu₂O, whose band edge has d states.", "The static permittivity is too unsure to count as a result. A vibration at Γ is imaginary, at 27i cm⁻¹, so in r²SCAN the crystal would distort, unless zero-point motion or heat holds it. The ions' response holds only at a minimum. Moving the atoms along the vibration at 27i cm⁻¹ would lower the space group to P2_1. From the electrons and the real vibrations alone, the static permittivity would be 19.6 along b, and from 19.9 to 41.0 in the plane of a and c, with a mean of 26.8. That leaves out a polar vibration that came out imaginary or at zero, so a real crystal's value may be far higher for a field along that vibration's dipole.", "The lowest optical vibration's kinetic energy is 89% Zn and 11% P, and the highest one's 100% P.", "With so narrow a gap the electronic permittivity can be far off.", "The structure's symmetry forbids piezoelectricity.", "The remaining notes are on the crystal's structure and ground state.", "In r²SCAN, a gap as narrow as this crystal's is often half the real one, or less."]}, "run_times": {"this_property": ["r²SCAN DFPT Γ-point phonons, permittivity and Born charges with their ground state (10 atoms, 224 k-points, further k-points of its own for the field's response): 96 s on 16 vCPUs (Intel Xeon).", "r²SCAN DFPT Γ-point phonons with their ground state (10 atoms, 840 k-points): 2.8 min on 16 vCPUs (Intel Xeon).", "Together these used 70 vCPU-minutes."]}}